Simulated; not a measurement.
{"formula": "C24H24N4O4Si", "space_group": "P-1", "property": "relaxed structure and formation energy", "method": {"name": "r²SCAN+rVV10", "program": "dft", "known_error": "On molecular and organic crystals with hydrogen in our tests, none with a Hubbard U, it put 14 formation energies 0.1 eV per atom below their measured enthalpies, and made volumes 5% too small, on average. Its competing phases and elements may have used any of our builds. Put on one zero, their energies agreed within 0.13 meV per atom in nine of ten, but about one magnetic run in fifty ended in another state."}, "notes": ["The hull is built from a list of measured and predicted phases of these elements, in the same method. Most of those were relaxed by a learned potential and then loosely by DFT, which in a few left the potential's cell as it was.", "The formation energy leaves out zero-point energy, which matters with so much hydrogen.", "The cohesive energy is relative to free atoms, and not to free molecules.", "An organic compound can lie far above the hull and still keep, since its bonds change only over high barriers.", "The groups are judged by their atoms' distances, and leave out bonds to metals.", "A label such as N1 counts that element's sites, in the structure's order.", "The formation energy is relative to N₂ molecules, H₂ molecules, diamond Si, graphite and O₂ molecules.", "Our list of phases has no other structure of this formula, so none was compared.", "In a crystal of molecules, the gap in r²SCAN+rVV10 was typically 35 to 45% narrower than by G₀W₀ in our tests."], "values": {"formation_energy_eV_per_atom": -0.222, "energy_above_hull_meV_per_atom": 201, "cohesive_energy_eV_per_atom": 5.07, "band_gap_eV": 3.25, "gap_is_direct": false, "least_direct_gap_eV": 3.26, "density_g_per_cm3": 1.43, "volume_Å3_per_atom": 9.41, "magnetic_order": "none", "covalent_groups_of_non_metals_per_formula_unit": {"C24H24N4O4Si": 1}, "dimensions_of_bonding": 0, "is_polar": false, "nearest_neighbours_Å": {"H–C": 1.08, "C–O": 1.19, "N–C": 1.19, "Si–O": 1.76}, "neighbours": {"N1": "1 C at 1.19 Å and 1 Si at 1.82 Å (C–N–Si 148°)", "N2": "2 C at 1.32 and 1.44 Å (118° apart) and 1 Si at 1.93 Å", "H1, H2, H3, H4, H5, H6, H7, H8, H9, H10, H11 and H12": "1 C at 1.08 to 1.10 Å", "Si": "2 O at 1.76 Å and 4 N (2 at 1.82 and 2 at 1.93 Å) [SiO₂N₄ octahedron]", "C1": "1 O at 1.19 Å and 1 N at 1.19 Å (O–C–N 177°)", "C2, C3, C4, C5, C7 and C11": "1 H at 1.08 to 1.09 Å and 2 C at 1.37 to 1.42 Å (C–C–C 120 to 123°)", "C6 and C10": "2 C at 1.39 to 1.50 Å and 1 N at 1.32 to 1.44 Å", "C8": "1 O at 1.30 Å and 2 C at 1.37 and 1.49 Å", "C9 and C12": "3 H at 1.09 to 1.10 Å and 1 C at 1.49 to 1.50 Å", "O1": "1 C at 1.19 Å", "O2": "1 C at 1.30 Å and 1 Si at 1.76 Å (C–O–Si 127°)"}, "lowest_mixture_of_other_formulas": [{"formula": "C", "share_of_atoms": 0.386}, {"formula": "NH3·H2O", "space_group": "Pbca", "share_of_atoms": 0.246, "formation_energy_eV_per_atom": -0.675}, {"formula": "CH4", "space_group": "I-43m", "share_of_atoms": 0.175, "formation_energy_eV_per_atom": -0.258, "structure_is_from": "the Materials Project"}, {"formula": "NH3", "space_group": "P2_13", "share_of_atoms": 0.14, "formation_energy_eV_per_atom": -0.365, "structure_is_from": "the Materials Project"}, {"formula": "SiO2", "space_group": "P3_221", "share_of_atoms": 0.053, "formation_energy_eV_per_atom": -3.055, "structure_is_from": "the Materials Project"}], "energy_above_that_mixture_meV_per_atom": 201}, "structure": {"cell": {"a": 7.572, "b": 8.728, "c": 8.982, "alpha": 80.79, "beta": 90.78, "gamma": 66.68}, "sites": [["N", "2i", 0.0254, 0.1887, 0.0406], ["N", "2i", 0.2313, 0.9439, 0.8942], ["H", "2i", 0.165, 0.0624, 0.3744], ["H", "2i", 0.1691, 0.3466, 0.3697], ["H", "2i", 0.1906, 0.8766, 0.62], ["H", "2i", 0.2157, 0.4352, 0.6121], ["H", "2i", 0.199, 0.6364, 0.3887], ["H", "2i", 0.2497, 0.2451, 0.8547], ["H", "2i", 0.3216, 0.3534, 0.0946], ["H", "2i", 0.3683, 0.7211, 0.4257], ["H", "2i", 0.3942, 0.1357, 0.1751], ["H", "2i", 0.4482, 0.526, 0.3592], ["H", "2i", 0.4788, 0.2608, 0.2633], ["H", "2i", 0.4589, 0.4154, 0.8908], ["Si", "1a", 0, 0, 0], ["C", "2i", 0.0422, 0.6837, 0.9101], ["C", "2i", 0.1852, 0.1028, 0.4792], ["C", "2i", 0.1896, 0.2614, 0.4766], ["C", "2i", 0.2018, -0.0028, 0.6166], ["C", "2i", 0.2148, 0.3114, 0.6118], ["C", "2i", 0.2259, 0.0484, 0.752], ["C", "2i", 0.2342, 0.2049, 0.7496], ["C", "2i", 0.289, 0.7474, 0.1935], ["C", "2i", 0.3295, 0.6498, 0.3508], ["C", "2i", 0.3895, 0.8056, 0.9406], ["C", "2i", 0.4101, 0.6985, 0.0819], ["C", "2i", 0.4411, 0.24, 0.1529], ["O", "2i", 0.102, 0.5563, 0.8601], ["O", "2i", 0.1343, 0.8876, 0.1727]], "relaxed_in": "r²SCAN+rVV10", "before_relaxation": {"source": "a measured one from the Crystallography Open Database", "space_group": "P-1", "cell": {"a": 7.865, "b": 8.921, "c": 9.067, "alpha": 80.58, "beta": 89.65, "gamma": 64.89}, "sites": [["N", "2i", 0.0044, 0.1925, 0.0378], ["N", "2i", 0.2262, 0.9525, 0.8942], ["H", "2i", 0.1662, 0.0681, 0.3925], ["H", "2i", 0.1702, 0.3295, 0.383], ["H", "2i", 0.1925, 0.8972, 0.6238], ["H", "2i", 0.2053, 0.4178, 0.6038], ["H", "2i", 0.2212, 0.6304, 0.37], ["H", "2i", 0.2354, 0.2459, 0.836], ["H", "2i", 0.3381, 0.3186, 0.0975], ["H", "2i", 0.3432, 0.723, 0.4153], ["H", "2i", 0.4087, 0.1226, 0.1635], ["H", "2i", 0.4425, 0.553, 0.3488], ["H", "2i", 0.473, 0.236, 0.2482], ["H", "2i", 0.4799, 0.3896, 0.8994], ["Si", "1a", 0, 0, 0], ["C", "2i", 0.0575, 0.6859, 0.9105], ["C", "2i", 0.1793, 0.1047, 0.4827], ["C", "2i", 0.1823, 0.2594, 0.477], ["C", "2i", 0.1953, 0.0032, 0.6198], ["C", "2i", 0.203, 0.3116, 0.6079], ["C", "2i", 0.2154, 0.0564, 0.7508], ["C", "2i", 0.2203, 0.21, 0.746], ["C", "2i", 0.2898, 0.7574, 0.1898], ["C", "2i", 0.3274, 0.6574, 0.3441], ["C", "2i", 0.387, 0.8229, 0.9408], ["C", "2i", 0.4125, 0.7157, 0.0817], ["C", "2i", 0.4434, 0.217, 0.15], ["O", "2i", 0.1151, 0.5621, 0.8581], ["O", "2i", 0.1308, 0.8948, 0.1693]]}}, "measured": ["Measured at 173 K: a = 7.865 Å, b = 8.921 Å, c = 9.067 Å, α = 80.58°, β = 89.65° and γ = 64.89° (Inorganic Chemistry, 2005; COD 4308978). The relaxed volume is 5.4% smaller. In the measured cell, the relaxed fractional coordinates put every atom but H within 0.21 Å of its measured place, and every H within 0.30 Å. A measured place of H is often rough, above all where it was found with X-rays, which hardly see H and put it too near the atom that it is bonded to. One C atom's nearest N in the measured crystal lies at 1.16 Å, and in the relaxed one those two lie 1.19 Å apart. Either the calculation or the measurement may be at fault, since published coordinates are often much less sure than the cell."], "notes_on_the_results": {"notes": ["DFT reaches this structure both by itself and after a learned potential has taken the relaxation's first steps. No distortion of lower symmetry was looked for, except any that an order of spins or orbitals brings, so the crystal may be unstable against one.", "Its volume ends 5% smaller than in the measured structure from which it began. The calculation leaves out thermal and zero-point expansion.", "The strongest bonds, judged by their lengths, form separate H₂₄SiC₂₄O₄N₄ groups, and the shortest contact between those is H–H at 2.41 Å. Between atoms other than H it is C–O at 3.16 Å.", "No moments survive from a start with parallel spins.", "The band gap is indirect, from a point near k = (0.38, 0.22, −0.17) to a point near k = (−0.31, 0.29, 0.03). The least direct gap lies at a point near k = (0.46, 0.32, 0.05). Here k is in the reciprocal axes of the conventional cell."]}, "run_times": {"relaxation_and_ground_state": ["The learned potential PET-MAD, first guess at the structure, which DFT may not use (57 atoms): 35 s on 4 vCPUs (Intel Xeon).", "r²SCAN+rVV10 single point, 2 runs (57 atoms, 3×3×3 k-mesh, spin-polarised): 14 to 18 s each on 16 vCPUs (AMD EPYC).", "r²SCAN+rVV10 relaxation, 4 runs (57 atoms): from 10 s (18 k-points, 3 steps) to 41 s (3×3×3 k-mesh, 14 steps) on 16 vCPUs, summing to 99 s.", "r²SCAN+rVV10 single point with band energies, 3 runs (57 atoms, 3×3×3 k-mesh): from 12 s (bands at 15 k-points) to 32 s (bands at 53 k-points) on 16 vCPUs, summing to 69 s.", "Together these used 56 vCPU-minutes."]}}